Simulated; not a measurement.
{"formula": "PdAgAu", "space_group": "C2/m", "property": "Bader charges", "method": {"name": "r²SCAN, with Bader's analysis of the density", "program": "our DFT code", "known_error": "In our tests on over 100 crystals, our DFT code's and VASP's mean charges of an element differed by 0.01 e in the median, and by about 0.3 e at most, in perchlorates, where our DFT code's match a calculation with all the electrons."}, "notes": ["A Bader charge is not an oxidation state: in a salt it's usually smaller, and in an alloy it also counts how the atoms share the space.", "Our own script averages the atoms' charges, and gives any maximum of the density on a bond between two like atoms of a non-metal or metalloid to those atoms.", "Electrons between the atoms, as in an electride, count as an atom's unless the density has a maximum there.", "The values leave out spin–orbit coupling."], "caution": "The crystal's structure or ground state is in some doubt; see the notes after the results.", "values": {"mean_charges_e": {"Pd": -0.02, "Ag": 0.18, "Au": -0.16}, "mean_basin_volumes_Å3": {"Pd": 15.9, "Ag": 15.6, "Au": 18.0}}, "structure": {"cell": {"a": 10.558, "b": 2.852, "c": 6.863, "beta": 106.5}, "sites": [["Pd", "4i", 0.1943, 0, 0.1354], ["Ag", "4i", 0.1413, 0, 0.5308], ["Au", "4i", 0.4727, 0, 0.1935]], "relaxed_in": "r²SCAN", "starting_structure": "a calculated one from the Alexandria database"}, "ground_state": {"method": "r²SCAN", "program": "our DFT code", "energy_above_hull_meV_per_atom": 25, "magnetic_order": "none"}, "notes_on_the_results": {"notes": ["The remaining notes are on the crystal's structure and ground state.", "Another structure of this formula, one built by analogy with a form of LiPdAu, in space group C2, lies 25 meV per atom below the crystal."]}, "run_times": {"this_property": ["Our DFT code, r²SCAN single point with Bader charges (6 atoms, 972 k-points): 40 s on 4 vCPUs (AMD EPYC)."]}}